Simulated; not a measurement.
{"formula": "K3Ag2SnCl9", "space_group": "P-3m1", "property": "plasma frequency and Fermi velocity", "method": {"name": "r²SCAN+rVV10", "program": "The DFT code and BoltzTraP2 26.3.1", "known_error": "In our tests on 28 metals, its plasma frequencies missed the measured ones by 13% in the median and were mostly too high, most of all in the magnets Fe and FeSn, at 1.7 and 2.6 times the measured."}, "notes": ["BoltzTraP2 interpolated the bands from 181 irreducible k-points. The sums over the Fermi surface are at 300 K, without spin–orbit coupling. The plasma frequency is Drude's, unscreened. All electrons are taken to have one mean free path λ, which isn't calculated. Correlations that make electrons heavier are left out.", "The remaining notes are on the crystal's structure and ground state.", "r²SCAN+rVV10 puts Cu's and Ag's filled d levels too high, so such a compound's gap is typically 1 to 2 eV too narrow, and can close."], "caution": "Some of these results are doubtful; see the notes after them.", "values": {"plasma_frequency_eV": 0.29, "rms_fermi_velocity_1e5_m_per_s": 2.03, "resistivity_times_mean_free_path_1e-16_ohm_m2": null, "lowest_plasma_frequency_eV": 0.25, "highest_plasma_frequency_eV": 0.31, "resistivity_times_mean_free_path_along_best_axis_1e-16_ohm_m2": null, "resistivity_times_mean_free_path_along_worst_axis_1e-16_ohm_m2": null}, "structure": {"cell": {"a": 7.283, "c": 8.987}, "sites": [["K", "1a", 0, 0, 0], ["K", "2d", "1/3", "2/3", 0.2656], ["Ag", "2d", "1/3", "2/3", 0.8335], ["Sn", "1b", 0, 0, 0.5], ["Cl", "3e", 0.5, 0, 0], ["Cl", "6i", 0.1591, 0.8409, 0.6601]], "relaxed_in": "r²SCAN+rVV10", "starting_structure": "a calculated one from the Alexandria database"}, "ground_state": {"method": "r²SCAN+rVV10", "program": "dft", "energy_above_hull_meV_per_atom": 70, "magnetic_order": "none"}, "notes_on_the_results": {"notes": ["The plasma frequency is 0.31 eV in the ab plane and 0.25 along c, with a root mean square of 0.29. On their own k-mesh, these sums have 0.022 states per eV and atom at the Fermi level.", "The resistivity times λ is 1200 × 10⁻¹⁶ Ω m² in the ab plane and 1700 along c, with a harmonic mean of 1300. A product of over 999 isn't given as a value, since it is only rough, and the k-mesh's noise can make it far too low.", "In this method it has few carriers, whose number rests on a slight overlap of the bands, so these figures are only rough.", "The remaining notes are on the crystal's structure and ground state.", "Spin–orbit coupling takes the ground state's density of states at the Fermi level from 0.03 to 0.10 per eV per atom."]}, "run_times": {"this_property": ["r²SCAN+rVV10 single point with band energies, 5 runs (15 atoms, 144 k-points): from 14 s (bands at 31 k-points) to 41 s (bands at 320 k-points) on 16 vCPUs (Intel Xeon), summing to 2.3 min.", "BoltzTraP2, band interpolation and Boltzmann transport, 3 runs (15 atoms, 3 bands): from 2 s (31 irreducible k-points) to 3 s (181 irreducible k-points) on 4 vCPUs (AMD EPYC), summing to 7 s.", "Together these used 38 vCPU-minutes."]}}